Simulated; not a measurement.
{"formula": "Ba(OH)Br·2H2O", "space_group": "P4/nmm", "property": "lattice thermal conductivity", "of": {"temperature_K": 300}, "method": {"name": "the phonons' Boltzmann equation with three-phonon, four-phonon and isotope scattering, and wave-like tunnelling between branches, on forces from r²SCAN+rVV10", "program": "The DFT code, phono3py 4.13 and FourPhonon 1.3, with our own scripts for the force constants", "known_error": "In our tests near 300 K, some in PBEsol, crystals that were too anharmonic for this method or had imaginary modes came out at 0.3 to 4 times the measured value."}, "notes": ["An element's sites are numbered in the order in which the structure lists them.", "Wavevectors q are in the reciprocal axes of the conventional cell.", "The remaining notes are on the crystal's structure and ground state.", "The gap in r²SCAN+rVV10 is typically 20 to 30% too narrow, by our tests."], "caution": "Some of these results are doubtful; see the notes after them.", "structure": {"origin_choice": 2, "cell": {"a": 4.551, "c": 11.561}, "sites": [["Ba", "2c", 0.25, 0.25, 0.1933], ["O", "2c", 0.25, 0.25, 0.5614], ["O", "4f", 0.75, 0.25, 0.331], ["H", "2c", 0.25, 0.25, 0.4783], ["H", "8i", 0.25, 0.5707, 0.6178], ["Br", "2c", 0.25, 0.25, 0.9015]], "relaxed_in": "r²SCAN+rVV10", "starting_structure": "a measured one, of the deuterated compound, from the Crystallography Open Database"}, "values": {"conductivity_W_per_m_K": null}, "ground_state": {"method": "r²SCAN+rVV10", "program": "dft", "energy_above_hull_meV_per_atom": 0, "magnetic_order": "none"}, "notes_on_the_results": {"notes": ["The conductivity isn't settled, since the calculation gives its phonons a mean width of 44.9% of their frequencies, counting none as over 100%, which is too wide for the method, whose limit is 8%. That width may be the method's error, since the crystal has stiff bonds, with phonons up to 3841 cm⁻¹, and where such bonds swing, as in a molecular ion, this method can overstate four-phonon scattering. Without four-phonon scattering, whose calculated rates are unsure once they are so high, the mean width would be 3.7%. The fitted force constants give no imaginary phonon.", "Much of the heat would pass by tunnelling between modes, which this method overestimates in a crystal of weakly bound layers, chains or molecules. The solution itself came to 1.15 W/(m K), as a mean over directions. That and the figures below may be far off, and count as no values. In our tests, crystals that were too anharmonic mostly came out at 0.4 to 0.9 times their measured conductivities, but CuI at 4 times. The force constants were fitted to the forces in 64 randomly displaced supercells, with Born charges found by perturbation theory with r²SCAN.", "By direction, the solution came to 1.09 W/(m K) in the plane of a and b, and 1.27 along c. The lowest isn't settled, since much of it is tunnelling between modes, which this method overestimates across weakly bound layers or chains.", "The heat capacity is 1.91 MJ/(m³ K). In displacements as large as classical thermal motion's, the cubic forces are 24% of the harmonic ones. The strongest bonds set that figure, which says little of a loosely held atom. Over all the modes, most of which carry little heat, the phonons' widths are on average 44.9% of their frequencies, and would be 3.7% without four-phonon scattering. Four-phonon collisions make 67% of the scattering of those that carry the heat.", "Half of the heat is carried by phonons below 49 cm⁻¹, and nine tenths below 123, in a spectrum that reaches 3841 and whose widest gap runs from 1711 to 2767. Half is carried by free paths of over 6.0 nm, in modes that hold 0.88% of the heat capacity. Half is carried by phonons that are faster than 2.2 km/s, and half by those that live longer than 3.4 ps. These medians follow whichever modes still carry the heat, so more scattering can raise them.", "By frequency, in steps of 25 cm⁻¹ from zero, the shares of the heat are 8, 42, 28, 9, 3, 1, 2, 2 and 1%, with 4% above 225. By branch, counted from the lowest at each wavevector, the first 6 carry 5, 16, 27, 7, 29 and 2%, and the other 54 together 15%.", "These are the 8 modes with the largest shares of the heat on this mesh of 363 wavevectors, each with its number of equivalent wavevectors, its frequency, speed and lifetime, and their joint share: branch 3 at q = (1/11, 0, 0), ×4, 28 cm⁻¹, 3.8 km/s, 16 ps, 16.9%; branch 5 at q = (2/11, 1/11, 1/3), ×16, 64 cm⁻¹, 2.4 km/s, 5.0 ps, 6.0%; branch 2 at q = (1/11, 0, 0), ×4, 16 cm⁻¹, 2.4 km/s, 9.9 ps, 4.4%; branch 5 at q = (1/11, 1/11, 1/3), ×8, 50 cm⁻¹, 2.5 km/s, 6.2 ps, 4.2%; branch 5 at q = (2/11, 0, 1/3), ×8, 62 cm⁻¹, 2.6 km/s, 4.2 ps, 3.2%; branch 5 at q = (1/11, 0, 1/3), ×8, 44 cm⁻¹, 2.6 km/s, 4.2 ps, 3.0%; branch 5 at q = (3/11, 1/11, 1/3), ×16, 78 cm⁻¹, 1.6 km/s, 3.8 ps, 2.1%; branch 5 at q = (3/11, 0, 1/3), ×8, 78 cm⁻¹, 1.9 km/s, 4.5 ps, 1.7%. The modes nearest Γ also stand for the longer waves that the mesh misses, so their shares, and those of the lowest frequencies, depend on the mesh. The four-phonon rates are sampled at random, so the lifetime and share of a mode that is scattered mostly that way can be far off.", "It would be 191% higher without four-phonon scattering, the same with one isotope of each element, and the same by relaxation times. The rise without four-phonon scattering is more than those collisions' share suggests, partly since it rests on modes with little other scattering, which are sampled coarsely. Tunnelling between modes gives 66% of it, or 0.76 W/(m K), which is left out of the shares of the heat above. Our own correction for the longest sound waves, which phono3py's mesh samples poorly, gives 3% of the conductivity. In grains of 100 nm, whose walls scatter every phonon, it is 1.10 W/(m K), or 96% as much. Of the heat in those grains, tunnelling aside, half is carried below 50 cm⁻¹ and nine tenths below 140, and the lowest three branches carry 44%. Tunnelling isn't calculated again for the mean values without four-phonon scattering, with one isotope of each element and in grains, but is held at 0.76 W/(m K).", "By the fitted force constants, the lowest optical mode at Γ is 35 cm⁻¹, moving the atoms mostly perpendicular to c, with 65% of its kinetic energy on Ba, 18% on Br and 16% on O (12% on O2); and the lowest mode of the waves that double the cell, at Z, is 16 cm⁻¹, moving the atoms mostly perpendicular to c, with 55% of its kinetic energy on Ba, 31% on Br and 13% on O. Under 40 cm⁻¹ the fit can be off by tens of cm⁻¹, and can hide a weak instability.", "At 300 K its phonons are strongly damped. Heat then also shifts their frequencies, which is left out, and can change the value by a third or more. The widths and the four-phonon share may be too high, and the conductivity too low, since the crystal has stiff bonds, with phonons up to 3841 cm⁻¹, and where such bonds swing, as in a molecular ion, this method can overstate four-phonon scattering. Hydrogen's zero-point motion is large, and its effect on the force constants is left out. In our test, r²SCAN gave LiH 1.5 times its measured conductivity, and NaH 3 times a pressed pellet's.", "A separate calculation of its harmonic spectrum, by frozen waves, found no imaginary mode at its own wavevectors."]}, "run_times": {"this_property": ["Drawing of randomly displaced supercells: 2 s on 4 vCPUs (AMD EPYC).", "r²SCAN+rVV10 single point, 64 runs: from 6 s (60 atoms, 4 k-points) to 16 s (80 atoms, 6 k-points) on 16 vCPUs, summing to 11 min.", "r²SCAN+rVV10 single point, 4 runs (80 atoms, 2 k-points): 13 to 14 s each on 4 vCPUs (AMD EPYC), summing to 54 s.", "r²SCAN DFPT permittivity and Born charges with their ground state (20 atoms, 36 k-points, further k-points of its own for the field's response): 12 s on 16 vCPUs (AMD EPYC).", "phono3py and FourPhonon, phonon Boltzmann transport with three-phonon scattering and randomly sampled four-phonon processes, after a fit of force constants to given forces (20 atoms, 363 three-phonon q-points): 3.7 min on 16 vCPUs (AMD EPYC).", "Together these used 3.9 vCPU-hours."]}}